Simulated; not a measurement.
{"formula": "Zr2TiN", "space_group": "Immm", "property": "surface energy and work function", "of": {"face": "(0 1 1)", "termination": "half a plane of Ti, with Zr at 1.31 Å beneath it as cut"}, "method": {"name": "r²SCAN on a slab", "program": "dft", "known_error": "In our r²SCAN tests, work functions were 0.2 eV too low on average and up to 0.7 (37 faces of 16 crystals), and five elements' mean surface energies within 21% of measurement; compounds' are untested."}, "notes": ["The surface stress is rough: in our test on one face of a metal, it went from 0.8 to 1.9 N/m with the mesh and the thickness.", "The cut leaves half of one plane on each side, and a face that ends in a whole plane can have very different values.", "The cut breaks 27.9 Zr–Ti (3.04 to 3.46 Å), 11.2 Zr–Zr (3.27 Å) and 5.6 Ti–N (2.04 Å) bonds per nm², for the two new faces together.", "The slab is bare and stoichiometric. A learned potential (PET-OMat) chose its cut and starting positions, from which r²SCAN relaxed it. A reconstruction may have been missed, and no other thickness was tried."], "values": {"surface_energy_J_per_m2": 2.18, "work_function_eV": 3.62, "tensile_surface_stress_averaged_over_directions_N_per_m": 1.9, "outer_atoms_move_out_from_slab_middle_A": {"Ti": -0.26}}, "structure": {"cell": {"a": 3.326, "b": 4.084, "c": 9.965}, "sites": [["Zr", "4i", 0, 0, 0.3471], ["Ti", "2a", 0, 0, 0], ["N", "2d", 0.5, 0, 0.5]], "relaxed_in": "r²SCAN", "starting_structure": "a calculated one from the Alexandria database", "slab": {"atoms": 32, "thickness_A": 15.1, "surface_cell": {"a": 3.33, "b": 10.77, "gamma": 90.0}}}, "ground_state": {"method": "r²SCAN", "program": "dft", "energy_above_hull_meV_per_atom": 31, "magnetic_order": "none"}, "notes_on_the_results": {"notes": ["Another cut of this face gives 2.19 J/m², as the mean of its two sides."]}, "run_times": {"this_property": ["The learned potential PET-OMat, first guess at the structure, which DFT may not use (4 atoms): 8 s on 4 vCPUs (Intel Xeon).", "The learned potential PET-OMat, screening and relaxations of candidate slabs, 4 runs (at most 112 atoms): from 28 s (1 face) to 91 s (14 faces) on 16 vCPUs, summing to 3.1 min.", "r²SCAN relaxation in a fixed cell, 2 runs (cell with vacuum, 5 steps): 39 s (12 atoms, 99 k-points) and 73 s (20 atoms, 81 k-points) on 4 vCPUs (Intel Xeon).", "r²SCAN relaxation in a fixed cell (32 atoms, 44 k-points, cell with vacuum, 8 steps): 5 s on one H100 GPU.", "r²SCAN single point, 5 runs: from 37 s (4 atoms, 3,332 k-points) to 1.9 min (32 atoms, 102 k-points, cell with vacuum) on 4 vCPUs (Intel Xeon), summing to 5.3 min.", "r²SCAN single point (20 atoms, 196 k-points, cell with vacuum): 20 s on 16 vCPUs (AMD EPYC).", "r²SCAN relaxation in a fixed cell (16 atoms, 121 k-points, cell with vacuum, 6 steps): 31 s on 16 vCPUs (AMD EPYC).", "r²SCAN single point (16 atoms, 170 k-points, cell with vacuum): 60 s on 16 vCPUs (Intel Xeon).", "r²SCAN single point (4 atoms, 3,060 k-points): 61 s on 4 vCPUs (Intel Xeon).", "Together these used 1.9 vCPU-hours and 5 s of an H100.", "These runs were for 4 cuts of its faces together."]}}